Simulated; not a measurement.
{"property": "capture of carriers at a defect's level", "host": "4H-SiC", "formula": "SiC", "space_group": "P6_3mc", "defect": "O on a site of C next to S on a site of C", "symbol": "O_C–S_C", "level": "(+1/0)", "lies_on": "the hexagonal site of C and the quasi-cubic site of C", "method": "Every value is calculated by DFT, and not measured, in our plane-wave PAW DFT code. Each is under its method's name: the screened hybrid HSE06; DD-r²SCAN, which is r²SCAN with a share of 1/ε∞ = 0.151 of unscreened exact exchange; the middle-range hybrid HISS; or plain r²SCAN, whose gap is too narrow. The cell has 160 sites, on r²SCAN's lattice, with a shifted 2×2×2 k-mesh and smooth cutoffs centred on 510 eV (HSE06 and HISS) and 540 eV (DD-r²SCAN and r²SCAN). Each charge's start came from a search of many sites, shapes and spins in r²SCAN and HSE06, on an earlier build. HSE06 relaxed those starts. To find two states that a downhill path joins, one charge's structure is then given the other charge and relaxed. Each method relaxed both states at those spins, and followed each along the line through the minima, with closed shells kept unpolarised. Lower electronic states were searched for at both minima's structures, and not at the other points. The points take a looser SCF tolerance than the default, which moved a test's energy by under 0.2 meV. Where the carrier leaves its orbital on the defect, the difference of the two curves is extended as a straight line. Levels have Kumagai and Oba's correction (Phys. Rev. B 89, 195205), and count from that method's own band edges. The ions beyond the cell are added, as a second vibration that a point charge displaces, to the relaxation energies, Huang–Rhys factors, light, barriers and cross-sections. Cross-sections follow Alkauskas, Yan and Van de Walle (Phys. Rev. B 90, 075202), on each method's anharmonic curves. All take HSE06's electron–phonon coupling with the bands within 26 meV of the edge, uncorrected for the cell's charge, and a point charge's Sommerfeld factor at HSE06's harmonic mean mass. That analysis is by our own code. There is no spin–orbit coupling, dispersion term, vibrational entropy or narrowing of the gap by vibrations.", "lab_check": {"result": "This kind missed most of the marks that were set before it was compared with measurements. Only its levels passed. The figures are HSE06's, mostly for Si, Ge and GaN, and no gate oxide or silicon nitride was checked.", "levels": "Passed in HSE06 and DD-r²SCAN, and missed in the other two. 55 of 57 were found, and missed by 0.13 eV on average (10% of the gap), and by up to 0.67. DD-r²SCAN's missed by 0.13, HISS's by 0.18 and r²SCAN's by 0.28. Differences within a host missed by 0.14 eV, which is 90% of their mean size, though those over 0.2 eV had the right sign in 93% of pairs. The only three in oxides (Ga₂O₃ and ZnO) were all about 0.4 eV too shallow (34 to 71% of their depth). HSE06's gaps of GaN and AlN are 8% too narrow, and the other hybrids' 5 to 16% too wide. Oxides' gaps may be further off.", "relaxation_energies": "Missed. 20 were too large by 0.17 eV on average (53% of the measured mean), as an offset and not a factor, and the other hybrids' were larger still. In GaN about 0.07 eV of that comes from how the measured ones are defined. Changes within a host were good to 28%, and those over 0.1 eV had the right sign in 96% of pairs. Ten phonon energies were 37% too low, largely as they leave out the ions beyond the cell.", "light": "Missed. All 16 energies were too low, by 0.45 eV on average (17%; DD-r²SCAN's missed by 12% and HISS's by 11%) and by up to 1.3 in ZnO, though changes over 0.2 eV within a host all had the right sign. Ten widths in GaN were within 11% on average, but their order was unreliable.", "cross_sections": "Missed badly. 30 of 44 got a value. The 16 that release under three times their relaxation energy were off by a median factor of 10, and by up to 10⁵. The other 14 were off by a median factor of about 6,000, and by up to 10¹⁰ or more, nearly all too low, as were all 7 at attractive centres.", "barriers": "Missed. The cross-sections' own had a value for only 11, which missed by 0.02 eV on average, or as much as their size. Of the 16 classical barriers on the curves, 8 were under 0.1 eV, and the rest were 0.12 to 2.3 eV. So a high barrier or a small cross-section here doesn't show that the real capture is slow."}, "known_error": "A random sample, of 69 levels of 25 defects, was repeated in HSE06 in a cell about twice as large, at one k-point. In gaps over 2 eV the levels moved by 0.3% of the gap on average, the relaxation energies by 1.5% of their mean and the barriers by 5% of theirs. In narrower gaps those were 1.3%, 7% and 27%, the last mostly in a few cases. Cross-sections typically moved under twofold, but at worst by over 10⁵ (in Ge). By the later, fuller set of those repeats, about one in nine distances between the minima, and one in seven Huang–Rhys factors, moved by 10% or more. Searching 26 crossings in all coordinates changed their barriers by about 20% of their mean, and lowered 5 by over 0.1 eV. In a small cell, VASP's HSE06 repeated 172 sums of the two relaxation energies to 0.3% of their mean in the wider gaps, and to 0.5% in the narrower. In one more it ended in another electronic state, and was 55% higher. A barrier that rests on an extended curve is rough. Searching 61 defects again, with three times the random moves, found a lower state at 7 of their 183 stable charges (4%).", "definitions": "Q is the mass-weighted distance along the straight line from the higher charge's minimum (x = 0) to the lower's (x = 1). A charge's relaxation energy is its energy at the other's structure above its own minimum. Its phonon energy is from the cell's curvature along Q about that minimum, and its Huang–Rhys factor counts the phonons in its relaxation. A barrier on the curves is the least classical energy at which the two states meet, with the carrier at its band's edge. Tunnelling or a crossing off the line can make a real activation energy far lower, and a repulsive centre's field adds to it. Marcus's is (released − λ)²/4λ, for the mean relaxation energy λ, where the two are within twofold. A capture is inverted if it releases more than the final charge's relaxation energy. Light's energies are vertical ones, between the level and that band's edge. They're given where they lie in the gap and both charges keep the carrier on the defect, and don't show that it glows. A width is at half height, for a Gaussian. It takes one vibration along the line for all those in the cell, and so is narrower than they would give wherever soft and stiff ones both take part. A cross-section is for direct capture by many phonons alone, into one final structure, and is the coefficient over √(3kT/m), with the density-of-states mass. It leaves out capture through excited or hydrogen-like states, other vibrations, Auger capture and light, so a real one can be far larger. The carrier is taken to be in its band, though many oxides trap holes by themselves. A host's atom between the sites, with an empty site beside it, has sometimes just swung aside by about 1 Å, with its bonds whole. A small v is a vacancy.", "notes_with_values_in_HSE06_unless_they_name_another_method": ["Some of these results are doubtful; see the notes after them."], "band_gap_eV": {"HSE06": 3.14, "DD-r²SCAN": 3.5, "HISS": 3.68, "r²SCAN": 2.61}, "level_above_valence_band_eV": {"HSE06": 2.71, "DD-r²SCAN": 2.82, "HISS": 3.0}, "distance_between_the_minima_u½Å": {"HSE06": 4.05, "DD-r²SCAN": 4.0, "HISS": 4.08}, "longest_move_of_an_atom_Å": {"HSE06": 0.78, "DD-r²SCAN": 0.77, "HISS": 0.8}, "part_of_each_relaxation_energy_from_ions_beyond_the_cell_eV": 0.09, "states": [{"charge": 1, "net_spin_μB": 1, "structure_in_HSE06": "One O lies 0.59 Å from a 4-fold site of C, with 3 Si at 1.77 to 1.91 Å. One S lies on a 4-fold site of C, with 4 Si at 2.16 to 2.50 Å and 1 O at 2.74 Å. Those two atoms are 2.74 Å apart. Of the host's other atoms, these have drawn together: Si–Si from 3.08 to 2.38 Å.", "relaxation_energy_eV": {"HSE06": 0.81, "DD-r²SCAN": 0.72, "HISS": 0.74}, "phonon_energy_meV": {"HSE06": 40, "DD-r²SCAN": 40, "HISS": 41}, "Huang_Rhys_factor": {"HSE06": 18.0, "DD-r²SCAN": 17.0, "HISS": 17.0}}, {"charge": 0, "net_spin_μB": 0, "structure_in_HSE06": "One O lies between the sites, with 2 Si at 1.62 to 1.66 Å. One S lies on a 4-fold site of C, with 4 Si at 2.12 to 2.57 Å and 1 O at 2.43 Å. A 4-fold site of C is empty, 1.00 Å from the O and 3.10 Å from the S. Those two atoms are 2.43 Å apart. Of the host's other atoms, these have drawn together: Si–Si from 3.08 to 2.32 Å.", "relaxation_is_a_rough_one_from_an_extended_curve_in": "HSE06, DD-r²SCAN and HISS", "relaxation_energy_eV": {"HSE06": 0.73, "DD-r²SCAN": 0.9, "HISS": 1.04}, "phonon_energy_meV": {"HSE06": 35, "DD-r²SCAN": 36, "HISS": 38}, "Huang_Rhys_factor": {"HSE06": 19.0, "DD-r²SCAN": 23.0, "HISS": 26.0}}], "electron_capture": {"reaction": "O_C–S_C(+1) + e⁻ → O_C–S_C(0)", "centre": "attractive", "energy_released_eV": {"HSE06": 0.43, "DD-r²SCAN": 0.69, "HISS": 0.68}, "barrier_rests_on_an_extended_curve_in": "HSE06, DD-r²SCAN and HISS", "barrier_on_the_curves_eV": {"DD-r²SCAN": 0.05}, "Marcus's_barrier_eV": {"HSE06": 0.04, "DD-r²SCAN": 0.0, "HISS": 0.01}, "absorbed_light_that_frees_the_carrier_eV": {"HSE06": 1.24, "DD-r²SCAN": 1.41, "HISS": 1.42}, "doubts_on_the_cross_section": "A value over 1.2e-13 cm² passes what s-wave scattering allows at 300 K, so it only shows that the capture is very fast.", "direct_multiphonon_cross_section_at_300_K_cm²": {"HSE06": 3.2e-14, "DD-r²SCAN": 3.5e-13, "HISS": 3.8e-14}, "its_range_among_the_hybrids_in_decades": 1.0, "in_HSE06": {"coupling_eV_per_u½Å": 0.057, "coupling_taken_at": "O_C–S_C(0)", "Sommerfeld_factor_at_300_K": 9.5, "coefficient_at_300_K_cm³_per_s": 6.4e-07, "cross_section_cm²": {"150 K": 5e-15, "450 K": 5.6e-14}, "its_activation_energy_near_300_K_eV": 0.05}}, "hole_capture": {"reaction": "O_C–S_C(0) + h⁺ → O_C–S_C(+1)", "centre": "neutral", "energy_released_eV": {"HSE06": 2.71, "DD-r²SCAN": 2.82, "HISS": 3.0}, "barrier_on_the_curves_eV": {"HSE06": "over 2.5", "DD-r²SCAN": "over 2.5", "HISS": "over 2.5"}, "Marcus's_barrier_eV": {"HSE06": 1.23, "DD-r²SCAN": 1.25, "HISS": 1.24}, "emitted_light_eV": {"HSE06": 1.9, "DD-r²SCAN": 2.1, "HISS": 2.26}, "its_width_at_0_K_eV": {"HSE06": 0.35, "DD-r²SCAN": 0.34, "HISS": 0.36}, "doubts_on_the_cross_section": "In HSE06 the capture releases over three times its relaxation energy, where one vibration gives far too little, and other routes usually take over.", "direct_multiphonon_cross_section_at_300_K_cm²": {"HSE06": "under 1e-24", "DD-r²SCAN": "under 1e-24", "HISS": "under 1e-24"}, "in_HSE06": {"coupling_eV_per_u½Å": 0.0065, "coupling_taken_at": "O_C–S_C(0)", "Sommerfeld_factor_at_300_K": 1.0}}, "agreement_between_methods": {"the_level_lies": {"in the gap's upper half": "HSE06, DD-r²SCAN and HISS"}, "the_lower_barrier_on_the_curves_is": {"the electron's": "HSE06, DD-r²SCAN and HISS"}, "the_electron's_capture_is": {"not inverted": "HSE06, DD-r²SCAN and HISS"}, "the_hole's_capture_is": {"inverted": "HSE06, DD-r²SCAN and HISS"}, "range_of_λ_among_the_hybrids_as_percent_of_its_mean": 15}, "atoms_in_HSE06": {"orbital_that_takes_the_carrier": "By Löwdin's projections at x = 0.43 and one k-point, which can make like atoms differ, it has 24% on Si2 (mostly p), 8% on Si3 (mostly p), 6% on Si7 (mostly p) and 6% on O1 (mostly s), and 17% on the half of the atoms that is furthest from the defect.", "bonds_and_near_distances_that_change_most_Å_from_+1_to_0": ["O1–Si2 1.779 → 2.493", "Si3–O1 1.908 → 1.665", "Si1–O1 1.769 → 1.616", "C1–Si2 1.848 → 1.982", "Si7–C2 1.858 → 1.958", "Si3–S1 2.495 → 2.572"], "columns": "atom | place at x = 0, in Å from the defect's middle | move to x = 1, in Å | moments at x = 0 and 1, in μB", "nearest_atoms": ["O1 | 0.48 -0.28 1.25 | -0.34 -0.49 -0.52 | 0.03 0.00", "S1 | -0.48 0.28 -1.25 | -0.05 0.03 -0.08 | 0.03 0.00", "Si1 | -0.69 -1.45 1.89 | -0.07 -0.11 -0.07 | 0.05 0.00", "Si2 | 0.93 1.32 1.89 | 0.24 -0.13 0.01 | 0.05 0.00", "Si3 | 1.50 -0.85 -0.25 | -0.03 -0.04 0.00 | 0.07 0.00", "Si4 | -0.56 2.34 -0.59 | 0.03 -0.03 0.02 | 0.01 0.00", "Si5 | -2.31 -0.67 -0.59 | 0.01 0.00 0.01 | 0.01 0.00", "Si6 | -0.55 0.33 -3.43 | -0.01 0.01 -0.03 | 0.01 0.00", "Si7 | 2.72 -1.55 1.68 | -0.09 0.17 0.02 | 0.04 0.00", "C1 | -0.59 2.16 1.25 | 0.09 -0.10 0.01 | 0.01 0.00", "C2 | 2.59 -3.35 1.22 | -0.03 0.06 0.03 | 0.01 0.00"]}, "curves_in_HSE06": {"columns": "x | Q in u½Å | the cell's energy in eV above its own minimum, of O_C–S_C(+1) | of O_C–S_C(0). Brackets mark a point that the curve leaves out, as one charge's electrons are changing their state there or before it, and a dash one that wasn't obtained.", "points": ["-0.62 | -2.53 | 2.639 | (3.050)", "-0.49 | -1.97 | 1.431 | (1.844)", "-0.34 | -1.38 | 0.611 | (1.010)", "-0.27 | -1.11 | 0.367 | (0.761)", "0.00 | 0.00 | 0.000 | (0.386)", "0.14 | 0.58 | 0.046 | (0.431)", "0.29 | 1.16 | 0.121 | (0.456)", "0.43 | 1.74 | 0.182 | 0.415", "0.57 | 2.32 | 0.244 | 0.303", "0.71 | 2.90 | 0.344 | 0.162", "0.86 | 3.48 | 0.499 | 0.046", "1.00 | 4.05 | 0.717 | 0.000", "1.26 | 5.09 | 1.279 | 0.174", "1.47 | 5.96 | 1.960 | 0.613", "1.70 | 6.89 | 2.966 | 1.409", "1.94 | 7.86 | 4.348 | 2.604"]}, "host_crystal": {"primitive_cell_Å": ["3.0779 0.0000 0.0000", "-1.5390 2.6655 0.0000", "0.0000 0.0000 10.0772"], "supercell_matrix": [[0, 4, 0], [2, -1, -1], [-5, -2, 0]], "nearest_image_Å": 12.3, "means_over_directions_in_r²SCAN": {"optical_permittivity": 6.64, "static_permittivity": 10.0, "mean_longitudinal_optical_phonon_meV": 121}, "masses_of_one_band_and_valley_in_HSE06": {"electron": {"density_of_states": 0.35, "harmonic_mean": 0.34}, "hole": {"density_of_states": 1.6, "harmonic_mean": 0.68}}}, "notes_on_the_results": {"notes_with_values_in_HSE06_unless_they_name_another_method": ["This O_C–S_C(+1) lies 0.14 eV above the lowest that was found at that charge, which lies on the hexagonal site of C and the hexagonal site of C. The level between the two charges' lowest states, which needs a change of site, is at 2.85 eV from the valence band's edge.", "At its own structure O_C–S_C(+1) has a lower electronic state than the one whose values are given: by 0.04 eV in HSE06 (net spin 0.5 μB) and 0.02 eV in HISS (net spin 0.5 μB).", "In HSE06, DD-r²SCAN and HISS the bound on the hole's barrier holds only on this straight line. Two parabolas with the mean relaxation energy would cross at under half that height, so a bent path may be far lower.", "In HSE06, DD-r²SCAN and HISS an atom moves by over 0.6 Å, so one straight vibration describes the change only roughly.", "In r²SCAN a carrier spread over the cell on relaxing, so there are no values."]}, "run_times": ["HSE06 relaxation and search for lower electronic states in our DFT code, 4 runs (160 atoms): 28 to 56 s each on one H100.", "HSE06 in our DFT code: both charges' relaxations, the points of both curves, and the searches for lower electronic states (160 atoms): 336 s on one H100.", "HSE06 relaxation of the perfect supercell, and band edges in the primitive cell, in our DFT code (160 atoms): 17 s on one H200.", "HSE06 electron–phonon couplings with the band edges in our DFT code (160 atoms): 64 s on one H100.", "DD-r²SCAN in our DFT code: both charges' relaxations, the points of both curves, and the searches for lower electronic states (160 atoms): 364 s on one H100.", "DD-r²SCAN relaxation of the perfect supercell, and band edges in the primitive cell, in our DFT code (160 atoms): 22 s on one H200.", "HISS in our DFT code: both charges' relaxations, the points of both curves, and the searches for lower electronic states (160 atoms): 369 s on one H100.", "HISS relaxation of the perfect supercell, and band edges in the primitive cell, in our DFT code (160 atoms): 24 s on one H200.", "r²SCAN in our DFT code: both charges' relaxations, the points of both curves, and the searches for lower electronic states (160 atoms): 1,430 s on 32 vCPUs (Intel Xeon 6975P-C).", "r²SCAN relaxation of the perfect supercell, and band edges in the primitive cell, in our DFT code (160 atoms): 27 s on 32 vCPUs (AMD EPYC)."]}